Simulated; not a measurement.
{"formula": "Au3Bi2Sb2", "space_group": "C2/m", "property": "orbital make-up of the electronic states", "method": {"name": "r²SCAN+rVV10, with Löwdin's projections of the states", "program": "our DFT code", "known_error": "In our tests on 61 crystals, our DFT code and VASP agreed within 0.05 eV on a centre and 1 point on a share nine times in ten, but another choice of orbitals often changes a share by 10 to 60% of itself, and typically moves a centre by 0.1 eV, or by 0.3 for an early metal's d and 0.7 for a metal's p."}, "notes": ["Our DFT code projects the states on free atoms' orbitals, made orthogonal by Löwdin's method, and our own script averages over energy, so counts and shares are approximate.", "A shell's centre is the mean energy of the middle 80% of its filled states, over all its element's atoms, and its marks are the means around their 10% and 90% points. Its count includes its share of the bonds, so a formally empty shell has one too.", "Energies are from the Fermi level, and states are counted down to −12 eV, or −17 for Bi 6s, Bi 6p, Sb 5s and Sb 5p. A shell may have gaps between its marks, so its centre is a mean and needn't be a level. Weight in a distant band can pull a mark far out, and the centre too.", "Densities of states are of both spins, and are converged to about 5%, except beside narrow peaks and in dips. Those at the Fermi level are averaged over about 0.1 eV, so beside a steep edge they take in its tail.", "The rest of the states lies in shells that aren't named, such as most elements' outer s, or in no orbital, as between the atoms. Most metals' empty p shells aren't projected on, so their neighbours' counts and shares take in part of that weight.", "These states are calculated without spin–orbit coupling, which would split Au 5d, Bi 6p and Sb 5p."], "values": {"filled_shells": {"Au 5d": {"electrons_per_atom": 9.6, "centre_eV": -5.13, "lower_mark_eV": -6.3, "upper_mark_eV": -3.6}, "Bi 6s": {"electrons_per_atom": 1.9, "centre_eV": -11.11, "lower_mark_eV": -12.3, "upper_mark_eV": -5.0}, "Bi 6p": {"electrons_per_atom": 3.2, "centre_eV": -3.19, "lower_mark_eV": -6.3, "upper_mark_eV": -0.5}, "Sb 5s": {"electrons_per_atom": 1.8, "centre_eV": -9.5, "lower_mark_eV": -11.5, "upper_mark_eV": -3.0}, "Sb 5p": {"electrons_per_atom": 3.4, "centre_eV": -3.58, "lower_mark_eV": -7.1, "upper_mark_eV": -0.7}}, "states_at_the_fermi_level_per_eV_per_atom": 0.38, "mean_states_per_eV_per_atom_in_ranges_from_the_fermi_level": {"−1.5 to 0 eV": 0.4, "−0.3 to 0 eV": 0.39, "0 to 0.3 eV": 0.39, "0 to 1.5 eV": 0.43}, "shares_at_the_fermi_level_percent": {"Bi 6p": 40, "Sb 5p": 31, "Au 5d": 12, "Sb 5s": 5, "Bi 6s": 1, "the rest": 11}, "states_at_the_fermi_level_per_eV_per_atom_of_its_element": {"Au 5d": 0.1, "Bi 6s": 0.019, "Bi 6p": 0.54, "Sb 5s": 0.066, "Sb 5p": 0.41}}, "structure": {"cell": {"a": 13.674, "b": 4.351, "c": 6.075, "beta": 91.13}, "sites": [["Au", "2a", 0, 0, 0], ["Au", "4i", 0.1764, 0, 0.7427], ["Bi", "4i", 0.1913, 0, 0.2587], ["Sb", "4i", 0.454, 0, 0.2794]], "relaxed_in": "r²SCAN+rVV10", "starting_structure": "a calculated one from the Alexandria database"}, "ground_state": {"method": "r²SCAN+rVV10", "program": "our DFT code", "energy_above_hull_meV_per_atom": 46, "magnetic_order": "none"}, "notes_on_the_results": {"notes": ["Within 1.5 eV of the Fermi level the density of states, per eV and atom and averaged over about 0.1 eV, is highest (0.48) at +1.15 eV. Within 1.5 eV of the Fermi level it is lowest (0.35) at −1.10 eV."]}, "run_times": {"this_property": ["Our DFT code, r²SCAN+rVV10 single point with density of states (7 atoms, 486 k-points, 2,816-point k-mesh for the density of states): 49 s on 16 vCPUs (AMD EPYC)."]}}